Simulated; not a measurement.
{"formula": "YPt4In6", "space_group": "I-42m", "property": "electric field gradients and quadrupole couplings", "method": {"name": "r²SCAN", "program": "dft", "known_error": "These runs use's own PAW data, which differ from the ground state's."}, "notes": ["The gradients are for atoms at rest. Vzz is the tensor's principal value of largest size. A coupling is the size of eQVzz/h, for the isotope's tabulated quadrupole moment Q (Stone, IAEA, INDC(NDS)-0833, 2021). A site's number counts its element's sites in the structure's order.", "Spin–orbit coupling is left out, which can move the gradients at and beside Pt and In. In our tests it moved some heavy elements' by next to nothing, and Bi's in Bi₂Se₃ by over half.", "At Y, In1 and In2, a coarser mesh of k-points may change the gradient by up to a quarter, or by 0.04 × 10²¹ V/m² where it is small.", "We haven't compared a gradient at Pt with measurement, so the known error doesn't cover it."], "caution": "Some of these results are doubtful; see the notes after them.", "values": {"sites": {"Y": {"Vzz_1e21_V_per_m2": 8.48, "asymmetry": 0.0}, "Pt": {"Vzz_1e21_V_per_m2": 11.1, "asymmetry": 0.61, "Vzz_axis": "at 89° to its shortest bond (to In)"}, "In1": {"Vzz_1e21_V_per_m2": 26.0, "asymmetry": 0.98, "isotope": "115In", "quadrupole_coupling_size_MHz": 485, "highest_NQR_line_MHz": 74.1}, "In2": {"Vzz_1e21_V_per_m2": -23.9, "asymmetry": 0.18, "isotope": "115In", "quadrupole_coupling_size_MHz": 446, "highest_NQR_line_MHz": 74.1}}}, "structure": {"cell": {"a": 6.985, "c": 9.939}, "sites": [["Y", "2a", 0, 0, 0], ["Pt", "8i", 0.1868, 0.1868, 0.4278], ["In", "4c", 0, 0.5, 0], ["In", "8i", 0.166, 0.166, 0.7063]], "relaxed_in": "r²SCAN", "starting_structure": "a guess, made by putting other elements into a known structure and scaling its cell"}, "ground_state": {"method": "r²SCAN", "program": "dft", "energy_above_hull_meV_per_atom": 53, "magnetic_order": "none"}, "notes_on_the_results": {"notes": ["By Löwdin's projections in the DFT code, Pt's d orbitals hold 9.07 electrons, and dxy + dx²−y² − (dxz + dyz)/2 − dz² is −0.03, with z along the axis of Vzz. These counts move charge from anions to cations, so they compare only between sites with like neighbours, and to about 0.03 electron. A positive imbalance makes Vzz more positive, but uneven p orbitals, which aren't counted, often outweigh it.", "The gradient at Pt is what is left of large parts that cancel.", "Where the asymmetry is near 1, Vzz's sign and axis say little."]}, "run_times": {"this_property": ["r²SCAN single point with electric field gradients (11 atoms, 9×9×9 k-mesh): 76 s on 4 vCPUs (Intel Xeon).", "r²SCAN single point with electric field gradients on a coarser k-mesh as a check (11 atoms, 7×7×7 k-mesh): 76 s on 4 vCPUs (Intel Xeon).", "r²SCAN single point (11 atoms, 7×7×7 k-mesh): 39 s on 4 vCPUs (AMD EPYC).", "Together these used 13 vCPU-minutes."]}}